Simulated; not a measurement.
{"formula": "MgAu2Zn5", "space_group": "Immm", "property": "Mössbauer parameters", "of": {"nucleus": "197Au"}, "method": {"name": "r²SCAN", "program": "dft", "known_error": "Those of linear gold(I) were 11 to 38% too small, and those of square-planar gold(III) up to 1.9 mm/s off, most of all where the measured one is near zero."}, "notes": ["Spin–orbit coupling is left out, which can move the gradients at and beside Au. In our tests it moved some heavy elements' by next to nothing, and Bi's in Bi₂Se₃ by over half.", "The line was fitted to shifts from −1.47 to +2.45 mm/s, so one outside that range may be further off."], "caution": "The crystal's structure or ground state is in some doubt; see the notes after the results.", "structure": {"cell": {"a": 4.235, "b": 7.755, "c": 8.302}, "sites": [["Mg", "2a", 0, 0, 0], ["Au", "4j", 0.5, 0, 0.1951], ["Zn", "2d", 0.5, 0, 0.5], ["Zn", "8l", 0, 0.1685, 0.339]], "relaxed_in": "r²SCAN", "starting_structure": "a calculated one from the Alexandria database"}, "values": {"sites": {"Au": {"isomer_shift_mm_per_s": null, "quadrupole_splitting_mm_per_s": 1.09, "Vzz_1e21_V_per_m2": 10.0, "asymmetry": 0.37, "Vzz_axis": "along c (towards a neighbouring Zn)"}}}, "ground_state": {"method": "r²SCAN", "program": "dft", "energy_above_hull_meV_per_atom": 87, "magnetic_order": "none"}, "notes_on_the_results": {"notes": ["The parameters are for atoms at rest. Velocities are for the γ ray of 77.3 keV. The splitting has the sign of eQVzz, for the ground level's tabulated quadrupole moment Q of +547 mb (Stone, IAEA, INDC(NDS)-0833, 2021).", "At Au the isomer shift comes out as +4.20 mm/s.", "At Au, a coarser mesh of k-points changes the quadrupole splitting by 0.10 mm/s.", "By Löwdin's projections in the DFT code, Au's d orbitals hold 9.79 electrons, and dxy + dx²−y² − (dxz + dyz)/2 − dz² is 0.00, with z along the axis of Vzz. These counts move charge from anions to cations, so they compare only between sites with like neighbours, and to about 0.03 electron. A positive imbalance makes Vzz more positive, but uneven p orbitals, which aren't counted, often outweigh it.", "The isomer shift is against a source in Pt, from the density at the nucleus by a straight line that is fitted to the measured shifts of 12 sites. It misses those by nearly a fifth of their range, so the shift isn't given as a value.", "The remaining notes are on the crystal's structure and ground state.", "Started from a learned potential's guess instead, DFT relaxes the crystal into another form, with space group Immm and 16.16 Å³ per atom, which is 51 meV per atom lower, and which the energy above the hull doesn't count."]}, "run_times": {"this_property": ["r²SCAN single point with electric field gradients (8 atoms, 2,880 k-points): 80 s on 4 vCPUs (Intel Xeon).", "r²SCAN single point with electric field gradients on a coarser k-mesh as a check (8 atoms, 1,280 k-points): 21 s on 4 vCPUs (Intel Xeon).", "r²SCAN single point (8 atoms, 720 k-points): 34 s on 4 vCPUs (Intel Xeon).", "Together these used 9.0 vCPU-minutes."]}}